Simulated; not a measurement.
{"material": "amorphous Si₁₀Te₉₀", "nominal_atomic_percent": {"Si": 10.0, "Te": 90.0}, "how_its_cells_were_made": "A learned potential (a NEP) cooled 6 melts of about 100 atoms (starting temperature 1200 K) at 0.7 K/ps, under 0.3 GPa, and another, PET-MAD, annealed them. VASP, in r²SCAN+rVV10 without spin, then relaxed each glass's atoms and volume at 0 K. The melts were cooled under a load, which was chosen to bring six trial glasses near their measured densities. So fast a quench leaves more disorder than a real glass has, and the composition may really crystallise or unmix.", "cell": "Number 5 of 6. One cell's values scatter about the glass's.", "atoms_in_the_cell": {"Si": 10, "Te": 90}, "structure": {"method": "A learned potential's quench, last relaxed in r²SCAN+rVV10 by our DFT code.", "cubic_cell_side_angstrom": 15.528, "positions_angstrom": {"Si": [[0.02, 1.79, 5.49], [1.21, 8.94, 2.96], [13.39, 2.32, 15.22], [14.26, 1.46, 7.53], [4.24, 1.24, 14.83], [14.78, 9.44, 4.15], [0.14, 3.05, 1.67], [4.02, 9.61, 4.97], [11.23, 14.9, 7.2], [0.3, 7.0, 10.59]], "Te": [[2.1, 3.09, 6.03], [0.57, 9.46, 10.99], [10.71, 5.48, 1.63], [4.77, 10.9, 2.94], [12.69, 10.61, 13.24], [3.01, 0.74, 12.65], [4.01, 7.71, 15.53], [13.53, 8.36, 0.96], [8.54, 12.24, 0.77], [9.76, 4.5, 4.01], [15.27, 0.85, 0.53], [3.19, 9.5, 10.04], [0.9, 10.72, 14.8], [6.36, 14.01, 6.77], [4.14, 13.16, 0.04], [10.08, 9.17, 4.32], [9.7, 6.15, 7.41], [13.03, 7.69, 6.81], [13.15, 11.29, 0.83], [6.77, 1.65, 12.07], [5.56, 4.67, 6.52], [12.34, 14.27, 1.31], [12.97, 1.56, 12.85], [6.47, 6.47, 10.92], [5.78, 5.21, 3.76], [6.57, 8.18, 1.24], [12.92, 13.59, 13.25], [11.72, 0.77, 5.13], [1.37, 6.43, 8.36], [10.09, 3.1, 13.97], [13.07, 7.63, 3.85], [9.8, 9.99, 12.93], [7.67, 14.09, 9.22], [3.07, 14.52, 5.01], [5.88, 3.78, 9.82], [3.12, 11.86, 8.69], [2.57, 1.54, 8.26], [11.11, 14.32, 11.11], [10.09, 14.01, 14.88], [8.19, 3.9, 7.05], [2.02, 11.34, 2.74], [10.57, 3.81, 10.76], [0.82, 5.4, 12.43], [9.69, 6.33, 10.24], [8.92, 13.14, 12.24], [13.19, 7.62, 13.03], [6.9, 14.01, 2.12], [13.28, 6.85, 10.32], [6.72, 0.6, 14.71], [6.61, 10.7, 10.02], [0.56, 15.22, 4.18], [10.0, 12.75, 6.65], [1.58, 13.24, 13.72], [6.05, 8.99, 6.31], [14.03, 11.75, 3.56], [4.93, 0.85, 4.02], [6.73, 9.16, 12.35], [3.47, 9.92, 13.98], [3.6, 3.71, 15.15], [5.83, 1.24, 6.7], [9.55, 0.63, 8.68], [14.42, 3.42, 3.86], [10.92, 13.53, 3.63], [2.56, 3.62, 2.18], [0.12, 2.35, 9.45], [2.78, 7.5, 4.3], [7.54, 3.9, 14.69], [14.48, 4.58, 0.05], [7.45, 6.78, 14.48], [8.7, 9.42, 8.77], [11.08, 10.39, 9.8], [15.39, 9.46, 6.63], [7.5, 3.18, 3.14], [11.19, 2.29, 1.0], [8.84, 15.36, 3.69], [10.38, 7.2, 13.67], [12.15, 2.82, 7.13], [15.18, 13.33, 11.62], [14.5, 5.36, 7.54], [3.27, 15.48, 1.25], [5.1, 15.23, 11.04], [7.68, 10.54, 4.63], [3.27, 4.14, 10.7], [13.38, 4.07, 11.53], [0.74, 7.74, 0.78], [3.77, 6.52, 11.97], [12.07, 11.01, 7.2], [2.29, 11.27, 6.03], [13.52, 14.65, 8.26], [9.71, 8.2, 1.75]]}}, "density": {"method": "The volume that VASP's r²SCAN+rVV10 gave after the learned potential's quench.", "known_error": "It was about 4% under the measured density in 32 chalcogenide glasses and films.", "g_per_cm3": 5.22}, "thermal_conductivity": {"method": "Calculated by the harmonic theory of Allen and Feldman, in r²SCAN+rVV10 without spin, by our plane-wave PAW DFT code. That relaxed the cell's atoms again at its volume, to 0.003 eV/Å, and found its force constants by perturbation theory, at 300 eV and Γ. They were interpolated to 4×4×4 wavevectors. The long-ranged forces of the Born charges are left out in this cell, where the filled and empty levels at that k-point, which may be a defect's, lie within 0.5 eV, and the levels there are smeared by 0.05 eV. A mode's diffusivity sums its couplings to the others by the heat flux, and we gave that sum's delta function a Gaussian's standard deviation of 0.27 meV, which is four spacings of the lower half of the modes. The modes have Bose–Einstein statistics, and the structure is frozen at every temperature. Anharmonicity, the long free paths of sound waves, any electrons' heat and a film's interfaces are left out.", "known_error": "It usually reads low, and it failed its check on changes. For about 35 chalcogenide glasses and films at room temperature, it gave a median of about 0.75 of the measured value, and 0.6 to 1.15 for eight in ten. Most bulk selenides read about 0.7, as did Ge₂Sb₂Te₅, the best-measured film, while one laboratory's films and two Te-rich glasses mostly read high. It followed the changes among bulk Ge–Ga–Se glasses, but among like tellurides it did worse than assuming none. Other temperatures are unchecked, and many such glasses soften or crystallise below 600 K.", "at_300_k_w_per_m_k": 0.116, "along_x_y_and_z_at_300_k_w_per_m_k": [0.13, 0.0919, 0.127], "by_temperature_w_per_m_k": {"100 K": 0.111, "150 K": 0.114, "200 K": 0.115, "250 K": 0.116, "300 K": 0.116, "400 K": 0.117, "500 K": 0.117, "600 K": 0.117}}, "run_times": ["r²SCAN+rVV10 relaxation, perturbation theory and Allen–Feldman sums in our DFT code (100 atoms): 3,436 s on 16 vCPUs (AMD EPYC)."]}